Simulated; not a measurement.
{"formula": "TaSn2", "space_group": "Fddd", "property": "relaxed structure and formation energy", "method": {"name": "r²SCAN", "program": "dft", "known_error": "On alloys and other crystals with few anions or none in our tests, it missed measured formation enthalpies by 0.05 eV per atom and volumes by 1.5% on average."}, "notes": ["A learned potential took the relaxation's first steps, and DFT finished it. No distortion of lower symmetry was looked for, except any that an order of spins or orbitals brings, so the crystal may be unstable against one.", "The values with spin–orbit coupling rest on a further run, with no atom moved. All the others leave it out.", "The hull is built from a list of measured and predicted phases of these elements, in the same method. Most of those were relaxed by a learned potential and then loosely by DFT, which in a few left the potential's cell as it was.", "In our tests the cohesive energies of 22 transition metals missed by 0.4 eV per atom on average, and a compound carries its elements' errors in proportion.", "The states at the Fermi level are averaged over about 0.1 eV.", "A label such as Sn1 counts that element's sites, in the structure's order.", "The formation energy is relative to bcc Ta and grey Sn.", "r²SCAN puts grey tin, the reference for Sn, about 0.1 eV per atom too far below white tin, the metal (against the real difference in Mehl et al., arXiv:2010.07168). So a metal's formation energy can be about 0.1 eV too high for each Sn atom, as our fit to measured intermetallics also finds, with a wide scatter. That changes its energy above the hull only where elemental Sn is a competing phase."], "values": {"formation_energy_eV_per_atom": 0.009, "energy_above_hull_meV_per_atom": 47, "cohesive_energy_eV_per_atom": 4.82, "band_gap_eV": 0.0, "states_at_fermi_level_per_eV_per_atom": 0.51, "unenhanced_sommerfeld_coefficient_mJ_per_K2_per_mol_of_atoms": 1.21, "density_g_per_cm3": 10.36, "volume_Å3_per_atom": 22.36, "magnetic_order": "none", "formation_energy_with_spin_orbit_eV_per_atom": 0.007, "band_gap_with_spin_orbit_eV": 0.0, "states_at_fermi_level_with_spin_orbit_per_eV_per_atom": 0.51, "dimensions_of_bonding": 3, "is_polar": false, "nearest_neighbours_Å": {"Ta–Ta": 2.84, "Ta–Sn": 2.87}, "neighbours": {"Ta": "2 Ta at 2.84 Å and 8 Sn at 2.87 to 2.98 Å", "Sn1": "4 Ta (2 at 2.87 and 2 at 2.96 Å) and 11 Sn at 3.27 to 3.64 Å", "Sn2": "4 Ta (2 at 2.94 and 2 at 2.98 Å) and 11 Sn at 3.13 to 3.64 Å"}, "lowest_mixture_of_other_formulas": [{"formula": "Sn", "share_of_atoms": 0.556}, {"formula": "Ta3Sn", "space_group": "Pm-3n", "share_of_atoms": 0.444, "formation_energy_eV_per_atom": -0.084, "structure_is_from": "the Materials Project"}], "energy_above_that_mixture_meV_per_atom": 47}, "measured": ["Measured at an unlisted temperature: a = 5.628 Å, b = 9.801 Å and c = 19.177 Å (Colloques Internationaux du Centre National de la Recherche Scientifique 157, 229, 1967; COD 1527604). The relaxed volume is 1.4% larger. In the measured cell, the relaxed fractional coordinates put every atom within 0.04 Å of its measured place.", "Measured: volume 22.04 Å³/atom (diffraction)."], "structure": {"origin_choice": 2, "cell": {"a": 5.68, "b": 9.809, "c": 19.26}, "sites": [["Ta", "16g", 0.125, 0.125, 0.2526], ["Sn", "16f", 0.125, 0.2928, 0.125], ["Sn", "16g", 0.125, 0.125, 0.5436]], "relaxed_in": "r²SCAN", "before_relaxation": {"source": "a measured one from the Crystallography Open Database", "space_group": "Fddd", "origin_choice": 2, "cell": {"a": 5.628, "b": 9.801, "c": 19.177}, "sites": [["Ta", "16g", 0.125, 0.125, 0.251], ["Sn", "16f", 0.125, 0.292, 0.125], ["Sn", "16g", 0.125, 0.125, 0.542]]}}, "notes_on_the_results": {"notes": ["Learned potentials relaxed some other structures of this formula and put them higher, and DFT didn't calculate them. The nearest are in space groups P6_422 and P6_222, and are estimated to lie about 115 and 115 meV per atom higher.", "The relaxed crystal is itself among the listed phases, one from the Materials Project, and the Materials Project or the COD lists a sample in its space group.", "No lower state came from starting with parallel or opposed spins."]}, "run_times": {"relaxation_and_ground_state": ["r²SCAN single point, 9 runs (12 atoms): from 14 s (135 k-points, light settings) to 3.9 min (135 k-points, spin-polarised, light settings) on 4 vCPUs, summing to 14 min.", "r²SCAN single point, 3 runs (spin-polarised, light settings): from 22 s (12 atoms, 135 k-points) to 1.8 min (24 atoms, 60 k-points) on 16 vCPUs, summing to 2.9 min.", "r²SCAN relaxation, 2 runs (12 atoms, 189 k-points, spin-polarised, 5 steps): 1.8 to 1.9 min each on 16 vCPUs (AMD EPYC).", "r²SCAN single point with band energies (12 atoms, 189 k-points, bands at 147 k-points): 30 s on 16 vCPUs (Intel Xeon).", "r²SCAN single point with density of states (12 atoms, 75 k-points, 600-point k-mesh for the density of states): 17 s on 16 vCPUs (Intel Xeon).", "r²SCAN+SOC single point with density of states (12 atoms, 75 k-points, 600-point k-mesh for the density of states): 87 s on 16 vCPUs (AMD EPYC).", "Together these used 3.3 vCPU-hours."]}}